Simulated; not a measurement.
{"formula": "CrPaSi2O8", "space_group": "I-4m2", "property": "refractive index and optical absorption", "method": {"name": "r²SCAN+U by independent particles, moved to HSE06's gap, without excitons, local fields, phonons or spin–orbit coupling", "program": "dft", "known_error": "We have no test on magnets, and in our tests on 54 other crystals with direct gaps over 1.2 eV, it missed the refractive index measured below the gap by 3% on average."}, "notes": ["In a magnet one shift for all transitions is crude, and those within an ion's own shell, which colour many such crystals, are missing. If p, d or f levels of Pa form a band edge, spin–orbit coupling mixes them, which can brighten a weak or forbidden transition, though not one that parity forbids, and can shrink the spread between polarisations. r²SCAN+U misplaces the f levels of Pa, so the transitions from or to them are unreliable.", "The onsets share the error of HSE06's gap. In our tests on 44 magnetic insulators of 3d metals, HSE06 missed the measured gap, mostly an edge of absorption, by 0.7 eV on average, and was usually too wide.", "The remaining notes are on the crystal's structure and ground state.", "Few compounds of Pa have been made, so a missing competing phase is likelier than usual.", "In our tests on oxides, the gap in r²SCAN with a U missed measured ones by 0.5 eV on average, and was about as often too wide as too narrow.", "r²SCAN+U can choose the wrong magnetic order, or give one to a crystal that really has none."], "values": {"refractive_index_at_long_wavelengths": 2.0, "electronic_permittivity": 4.01, "refractive_index_at_589_nm": 2.07, "refractive_index_at_589_nm_by_polarisation": {"across c": 2.08, "along c": 2.05}, "birefringence_at_long_wavelengths": 0.007, "birefringence_at_589_nm": 0.032, "abbe_number": 17, "onset_of_direct_absorption_at_1_per_μm_eV": 3.09, "onset_above_band_gap_eV": 0.07, "onset_of_direct_absorption_at_10_per_μm_eV": 3.12, "direct_absorption_at_589_nm_per_μm": 0, "efficiency_of_an_ideal_solar_cell_0.5_μm_thick_by_direct_absorption_percent": 3.4}, "structure": {"cell": {"a": 6.636, "c": 6.165}, "sites": [["Cr", "2a", 0, 0, 0], ["Pa", "2c", 0, 0.5, 0.25], ["Si", "2b", 0, 0, 0.5], ["Si", "2d", 0, 0.5, 0.75], ["O", "8i", 0.1813, 0, 0.6741], ["O", "8i", 0.3105, 0, 0.0767]], "relaxed_in": "r²SCAN+U (U = 1 eV on Cr)", "starting_structure": "a calculated one from the Alexandria database"}, "ground_state": {"method": "r²SCAN+U", "program": "dft", "energy_above_hull_meV_per_atom": 205, "magnetic_order": "antiferromagnetic"}, "notes_on_the_results": {"notes": ["Every transition is moved up by 1.35 eV, which makes the least direct gap 3.09 eV, as in HSE06. The band gap in HSE06 is 3.02 eV, and without phonons nothing is absorbed between the two.", "The transition across r²SCAN+U's least direct gap is weak: its Kane energy 2|p|²/m is 0.19 eV, as a mean over polarisations (0.28 across c and 0.00 along c). That is summed over the 2 transitions within about 0.03 eV of the lowest. No transition at that point up to 3.0 eV higher has a mean Kane energy of 1 eV. But absorption is strong just above that gap, so the transition across the least direct gap doesn't describe the edge.", "Some polarisation reaches 1 per μm at 3.09 eV, and at 3.35 eV all of them do, a spread of 0.26 eV. By axis, it is first reached at 3.09 eV across c and 3.35 eV along c.", "Up to 10 eV, the mean ε₂, smoothed by 0.1 eV, has peaks of 1.2 at 3.2 eV, 1.0 at 4.2 eV and 4.4 at 6.4 eV.", "Sunlight (AM1.5G) offers 1.7 mA/cm² above the band gap of 3.02 eV, of which a film 500 nm thick on a mirror, with no reflection at its front, absorbs 1.3 by direct transitions. With only the radiative loss of a perfect absorber with that gap, a film's efficiency would be 3.4%."]}, "run_times": {"this_property": ["HSE06 single point with band energies (24 atoms, 36 k-points, bands at 4 k-points, spin-polarised): 3.5 min on 16 vCPUs (Intel Xeon).", "r²SCAN+U single point with independent-particle optics, 2 runs (24 atoms, 128 k-points, spin-polarised): 52 s (1 k-point for the optics, 67 empty bands) and 6.2 min (97 empty bands, k·p interpolation between the k-points) on 16 vCPUs (Intel Xeon).", "Together these used 2.8 vCPU-hours."]}}